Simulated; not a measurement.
{"formula": "Fe2RhPt3", "space_group": "Cmmm", "property": "Bader charges", "method": {"name": "r²SCAN, with Bader's analysis of the density", "program": "our DFT code", "known_error": "In our tests on over 100 crystals, our DFT code's and VASP's mean charges of an element differed by 0.01 e in the median, and by about 0.3 e at most, in perchlorates, where our DFT code's match a calculation with all the electrons."}, "notes": ["Sites are numbered by element in the order of the structure's list, and are given only where an element's atoms differ by 0.05 e or more.", "A Bader charge is not an oxidation state: in a salt it's usually smaller, and in an alloy it also counts how the atoms share the space.", "Our own script averages the atoms' charges, and gives any maximum of the density on a bond between two like atoms of a non-metal or metalloid to those atoms.", "Electrons between the atoms, as in an electride, count as an atom's unless the density has a maximum there.", "The values leave out spin–orbit coupling.", "The remaining notes are on the crystal's structure and ground state.", "r²SCAN puts the magnetic metals Cr, Fe and Co too low in energy beside many of their compounds, so one that has been made can seem unstable, most of all where that element is among its competing phases.", "The magnetic orders were compared without spin–orbit coupling, which is strong on Rh, and can change which is lowest.", "r²SCAN can give a metal moments that are too large, or that the real one lacks, and can choose the wrong order."], "structure": {"cell": {"a": 3.847, "b": 11.552, "c": 3.838}, "sites": [["Fe", "4i", 0, 0.3365, 0], ["Rh", "2a", 0, 0, 0], ["Pt", "2c", 0.5, 0, 0.5], ["Pt", "4j", 0, 0.1683, 0.5]], "relaxed_in": "r²SCAN", "starting_structure": "a calculated one from the Alexandria database"}, "values": {"mean_charges_e": {"Fe": 0.88, "Rh": -0.03, "Pt": -0.57}, "charges_of_unlike_sites_e": {"Pt1": -0.49, "Pt2": -0.61}, "mean_basin_volumes_Å3": {"Fe": 10.0, "Rh": 14.2, "Pt": 17.1}}, "ground_state": {"method": "r²SCAN", "program": "our DFT code", "energy_above_hull_meV_per_atom": 11, "magnetic_order": "ferromagnetic"}, "run_times": {"this_property": ["Our DFT code, r²SCAN single point with Bader charges (6 atoms, 1,080 k-points, spin-polarised): 1.8 min on 4 vCPUs (AMD EPYC)."]}}